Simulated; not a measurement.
{"title": "On NiCl₂(10-14), one Ni atom takes 1 I in exchange for the surface's halide", "sort": "ligand exchange", "process": "A model of a step in thermal atomic layer etching. Materials and reagents are varied systematically, so this pair needn't be a known or workable etch.", "surface": "NiCl₂(10-14). The reacting atom is one of the top Ni atoms, chosen for its low coordination. It starts with 5 Cl as neighbours, of which no Cl is terminal.", "notation": "Each energy is that of its equation's right side less the left, so it's negative where energy is released. What isn't in square brackets is a gas.", "series": [{"series": "On chlorides, heavier halides and chlorinated surfaces, a metal atom takes 1 I in exchange for the surface's halide", "what_changes": "the surface", "here": "NiCl₂(10-14)"}, {"series": "On the (10-14) face of a dichloride of the CdCl₂ type, a metal atom takes 1 I in exchange for the surface's halide", "what_changes": "the compound", "here": "NiCl₂"}, {"series": "On NiCl₂(10-14), one Ni atom takes 1 of an anionic ligand in exchange for the surface's halide", "what_changes": "the ligand", "here": "I"}, {"series": "On NiCl₂(10-14), one Ni atom takes one I after another", "what_changes": "their number", "here": 1}], "method": {"slab": "The slab was cut from the crystal, at r²SCAN+rVV10's lattice, as a stoichiometric and nonpolar one whose ending the learned potential PET-MAD chose. Both its sides were relaxed in r²SCAN+rVV10 before its lowest atoms were held. Its ions start in high spin, all parallel. The searches for lower electronic states keep that order, and no Hubbard U is used. For this record DFT relaxed all but the 18 held atoms of the slab's 72 (Ni₂₄Cl₄₈), in a periodic cell of 12.48 by 12.48 Å at 112° (1.44 nm²) that is 27.5 Å high.", "dft": "Plane-wave PAW DFT in our DFT code, with a cutoff of 570 eV (around which the plane waves fade out), the Γ point alone, Gaussian smearing of 0.02 eV and a dipole correction. Each gas is one molecule in a box, at the same cutoff. Structures were converged on r²SCAN+rVV10's own forces, to 0.03 eV/Å unless a doubt says otherwise, by our optimiser, in which a learned potential only chooses the next point. Each energy is then a single point with a search for lower electronic states, magnetic ones included. The values in HSE06-D3(BJ), rev-vdW-DF2, RPBE and ωB97M-V are such single points on r²SCAN+rVV10's structures, and not those methods' own minima or saddles. RPBE has no dispersion term, so can put a state that dispersion binds, as it does a large adsorbed molecule, far too high.", "search": "Each changed surface was searched with the potential PET-MAD-S 1.6, learned from r²SCAN without spin, with D3(BJ) added, in 144 to 480 relaxations from random starts, short hot dynamics, ligands placed anew and hops of anions. That potential was shown Mg in place of Ni, and Zn for the reacting atom. The lowest forms were then annealed and ranked again by a second learned potential, for further starts. Only forms in which every ligand is whole and bonded to the reacting atom, and no other metal atom has moved by over 1.6 Å, were counted. Those counts include a deeper search, from new starts and with more moves of anions, for the surface without its Ni atom and 2 Cl. The vacancy was also searched without the limit on moves, which gained 0.1 eV at most. Molecules' shapes and spins were searched with the learned potential OrbMol-v2. DFT relaxed the lowest one or few of each, and its own lowest is given. A lower form may exist.", "crystal": "The bulk crystal is NiCl₂ in the space group R-3m, relaxed in r²SCAN+rVV10, with a 7×7×7 mesh of k-points. It starts as a ferromagnet, and its largest moment in μB ends at 1.7 in HSE06-D3(BJ), 1.5 in RPBE, 1.4 in rev-vdW-DF2, 1.6 in r²SCAN+rVV10 and 1.7 in ωB97M-V."}, "known_errors": ["This sort missed our check against the temperatures at which chlorosilanes and TiCl₄ begin to etch fluoride powders, which tests only an order. Over 17 cases, the energy of an atom's whole removal from one flat face in r²SCAN+rVV10 put 28 of 38 like pairs (74%) in the measured order, where the mark was 75% and chance gives 50%. Those cases rest on seven slabs, and no other ligand or sort of surface was tested.", "A search with twice the effort and another seed led DFT to a form of one of the changed surfaces over 0.1 eV lower in 11 of 46 repeated cases (by up to 1.33 eV). Those repeats were made without any deeper search. On halides, slabs with 1.5 to 2.1 times the atoms changed 12 cases' energies by 0.076 eV on average (2.1% of their mean size), and by at most 0.22. VASP, on the same structures and where it found the same total moments, changed 26 cases' energies by 0.035 eV on average (1.3% of their mean size), and by at most 0.18. A finer k-mesh changed 24 cases' energies by 0.007 eV on average (0.2% of their mean size), and by at most 0.08.", "With two or more ligands on the atom, one search alone can miss a far lower form. ", "Molecules and crystals passed our check of the changes between like cases, against measured or tabulated enthalpies, which include the vibrations that these energies lack. r²SCAN+rVV10's mean errors, with their shares of the enthalpies' mean size, were 0.17 eV (5%) for 19 sublimations of halides, 0.10 eV (9%) for 13 gaseous dimers and adducts, 0.31 eV (33%) for 9 gas reactions that each exchange two to four F for Cl (half of it from InF₃ alone) and 0.33 eV (35%) for 4 reactions that form gaseous acetylacetonates. In the first two groups its values mostly lie above the enthalpies. On r²SCAN+rVV10's structures the four shares were 4, 8, 50 and 52% in HSE06-D3(BJ); 11, 10, 39 and 46% in rev-vdW-DF2; 43, 42, 41 and 53% in RPBE; 4, 5, 35 and 24% in ωB97M-V.", "Energies are electronic ones, extrapolated to no smearing, with no zero-point, thermal or entropy terms and no spin–orbit coupling. They hold for this slab and coverage, and the slab's size wasn't varied for this case.", "These are differences between minima. No barrier was calculated, nor any decomposition of the ligands, and each gas is the one written molecule, though some would condense or form larger ones."], "values": [{"quantity": "energy to take up the last ligand from its acid", "definition": "[the starting surface] + HI → [the surface with 1 I on its Ni atom and 1 Cl fewer] + HCl", "eV": {"r²SCAN+rVV10": -0.16, "HSE06-D3(BJ)": -0.27, "rev-vdW-DF2": -0.26, "RPBE": -0.11, "ωB97M-V": -0.13}, "agreement": "The 4 methods with dispersion agree on the sign, and span 0.14 eV, or 88% of r²SCAN+rVV10's value. RPBE, without dispersion, has the same sign as r²SCAN+rVV10."}, {"quantity": "energy for the atom to leave with its ligands", "definition": "[the surface with 1 I on its Ni atom and 1 Cl fewer] → [the surface without its Ni atom and 2 Cl] + NiClI", "eV": {"r²SCAN+rVV10": 3.34, "HSE06-D3(BJ)": 3.34, "rev-vdW-DF2": 2.74, "RPBE": 1.22, "ωB97M-V": 3.41}, "agreement": "The 4 methods with dispersion agree on the sign, and span 0.67 eV, or 20% of r²SCAN+rVV10's value. RPBE, without dispersion, has the same sign as r²SCAN+rVV10."}, {"quantity": "energy for the atom to leave as its plain halide", "definition": "[the starting surface] → [the surface without its Ni atom and 2 Cl] + NiCl₂", "eV": {"r²SCAN+rVV10": 3.42, "HSE06-D3(BJ)": 3.31, "rev-vdW-DF2": 2.75, "RPBE": 1.39, "ωB97M-V": 3.47}, "agreement": "The 4 methods with dispersion agree on the sign, and span 0.72 eV, or 21% of r²SCAN+rVV10's value. RPBE, without dispersion, has the same sign as r²SCAN+rVV10."}, {"quantity": "energy of the whole removal from this site", "definition": "[the starting surface] + HI → [the surface without its Ni atom and 2 Cl] + NiClI + HCl", "eV": {"r²SCAN+rVV10": 3.18, "HSE06-D3(BJ)": 3.07, "rev-vdW-DF2": 2.48, "RPBE": 1.11, "ωB97M-V": 3.29}, "agreement": "The 4 methods with dispersion agree on the sign, and span 0.81 eV, or 25% of r²SCAN+rVV10's value. RPBE, without dispersion, has the same sign as r²SCAN+rVV10."}, {"quantity": "energy of the whole removal from the bulk crystal", "definition": "[one Ni atom's share of the bulk crystal] + HI → NiClI + HCl", "eV": {"r²SCAN+rVV10": 2.37, "HSE06-D3(BJ)": 2.33, "rev-vdW-DF2": 1.76, "RPBE": 0.61, "ωB97M-V": 2.44}, "agreement": "The 4 methods with dispersion agree on the sign, and span 0.68 eV, or 29% of r²SCAN+rVV10's value. RPBE, without dispersion, has the same sign as r²SCAN+rVV10."}], "states": {"about": "All of these are r²SCAN+rVV10's, unless a key names another method. An atom's number is its place in the cell, and a bonded neighbour is any atom within about 1.3 times the sum of the covalent radii. Atoms' moments are Hirshfeld's. A slab's gap and edges are those of the whole thin slab at its k-points, surface states and underside included, so they aren't the material's own. Where a molecule has no bound empty level, its LUMO is a state of its box. The dipole is the whole cell's, and is positive where its positive end is on top. Numbers differ from state to state. Positions are those of the reacting atom, its ligands and their bonded neighbours, or of the atoms around a vacancy, with the vacuum along +z.", "each": [{"state": "the starting surface", "formula": "Ni₂₄Cl₄₈", "bonded_neighbours_Å": {"Ni23": "Cl61 2.30, Cl66 2.30, Cl48 2.32, Cl58 2.41, Cl57 2.41"}, "bonds_that_tie_it_to_the_surface_Å": {"Ni23": [2.3, 2.3, 2.32, 2.41, 2.41]}, "bader_charges_e": {"Ni23": 1.11}, "moments_muB": {"cell": 48.0, "Ni23": 1.62, "sizes on the other Ni": "1.59 to 1.62"}, "gap_eV": {"r²SCAN+rVV10": 1.77, "HSE06-D3(BJ)": 3.66}, "band_edges_from_the_vacuum_eV": {"r²SCAN+rVV10": {"highest_filled": -6.74, "lowest_empty": -4.97}, "HSE06-D3(BJ)": {"highest_filled": -7.54, "lowest_empty": -3.88}}, "dipole_e_Å": 0.0, "positions_Å": "Ni23 9.66 1.98 13.49; Cl48 9.74 2.10 11.17; Cl57 9.17 4.34 13.56; Cl58 12.03 2.41 13.56; Cl61 10.26 -0.20 13.86; Cl66 7.41 1.73 13.87"}, {"state": "the surface with 1 I on its Ni atom and 1 Cl fewer", "formula": "Ni₂₄ICl₄₇", "other_starts_relaxed_by_dft_lie_higher_by_eV": [0.0, 0.09, 0.09, 0.34], "bonded_neighbours_Å": {"Ni23": "Cl65 2.30, Cl48 2.33, Cl57 2.39, Cl58 2.43, I72 2.60"}, "bonds_that_tie_it_to_the_surface_Å": {"Ni23": [2.3, 2.33, 2.39, 2.43]}, "ligands'_bonds_to_metal_atoms_Å": ["I: I72–Ni23 2.60, I72–Ni24 2.60"], "rise_from_its_starting_place_Å": 0.07, "bader_charges_e": {"Ni23": 1.02, "I72": -0.34}, "moments_muB": {"cell": 48.0, "Ni23": 1.58, "I72": 0.25, "sizes on the other Ni": "1.58 to 1.62"}, "gap_eV": {"r²SCAN+rVV10": 1.51, "HSE06-D3(BJ)": 3.22}, "band_edges_from_the_vacuum_eV": {"r²SCAN+rVV10": {"highest_filled": -6.49, "lowest_empty": -4.98}, "HSE06-D3(BJ)": {"highest_filled": -7.14, "lowest_empty": -3.93}}, "dipole_e_Å": 0.0, "positions_Å": "Ni23 9.62 2.07 13.55; Ni24 12.61 0.05 13.55; Cl48 9.72 2.09 11.22; Cl57 9.16 4.41 13.56; Cl58 12.03 2.42 13.57; Cl65 7.36 1.81 13.89; I72 10.15 -0.37 14.28"}, {"state": "HI", "formula": "HI", "bonded_neighbours_Å": {"H1": "I2 1.61"}, "bader_charges_e": {"H1": -0.06, "I2": 0.06}}, {"state": "HCl", "formula": "HCl", "bonded_neighbours_Å": {"H1": "Cl2 1.28"}, "bader_charges_e": {"H1": 0.29, "Cl2": -0.29}}, {"state": "the surface without its Ni atom and 2 Cl", "formula": "Ni₂₃Cl₄₆", "other_starts_relaxed_by_dft_lie_higher_by_eV": [0.0, 1.11], "bonded_neighbours_Å": {"Cl47": "Ni19 2.32, Ni16 2.32", "Cl57": "Ni23 2.20, Ni19 2.41", "Cl56": "Ni22 2.20, Ni16 2.41", "Ni23": "Cl57 2.20, Cl59 2.24, Cl60 2.29, Cl58 2.30", "Ni22": "Cl56 2.20, Cl63 2.24, Cl54 2.29, Cl45 2.29", "Cl59": "Ni23 2.24, Ni17 2.34", "Ni21": "Cl52 2.36, Cl53 2.37, Cl55 2.38, Cl58 2.40, Cl33 2.40, Cl60 2.44", "Ni17": "Cl61 2.29, Cl33 2.32, Cl59 2.34, Cl48 2.39, Cl60 2.41"}, "moments_muB": {"cell": 46.0, "sizes on the other Ni": "1.59 to 1.64"}, "gap_eV": {"r²SCAN+rVV10": 1.41, "HSE06-D3(BJ)": 3.27}, "dipole_e_Å": 0.2, "positions_Å": "Ni17 15.47 -1.84 13.50; Ni21 15.00 0.59 11.11; Ni22 6.77 4.25 13.47; Ni23 12.85 0.17 13.47; Cl47 9.73 2.09 11.12; Cl56 8.97 4.28 13.61; Cl57 12.05 2.21 13.61; Cl59 13.18 -2.00 13.97"}, {"state": "NiClI", "formula": "NiICl", "bonded_neighbours_Å": {"Ni1": "Cl2 2.05, I3 2.35"}, "bader_charges_e": {"Ni1": 0.81, "Cl2": -0.51, "I3": -0.3}, "moments_muB": {"molecule": 2.0, "Ni1": 1.5, "I3": 0.29, "Cl2": 0.21}, "homo_lumo_gap_eV": {"r²SCAN+rVV10": 1.8, "HSE06-D3(BJ)": 3.05}, "positions_Å": "Ni1 8.01 8.13 8.08; Cl2 8.09 9.86 9.18; I3 7.92 6.14 6.82"}, {"state": "NiCl₂", "formula": "NiCl₂", "bonded_neighbours_Å": {"Ni1": "Cl3 2.04, Cl2 2.04"}, "bader_charges_e": {"Ni1": 0.99, "Cl3": -0.49}, "moments_muB": {"molecule": 2.0, "Ni1": 1.55, "Cl2": 0.22, "Cl3": 0.22}}]}, "run_times": ["r²SCAN+rVV10 relaxation in our DFT code, with the learned potential PET-MAD choosing the steps, 12 runs (69 to 72 atoms): 149 to 380 s each on 16 vCPUs (AMD EPYC).", "r²SCAN+rVV10 single point in our DFT code, with a search for lower electronic states, 12 runs (69 to 72 atoms): 85 to 208 s each on 16 vCPUs (AMD EPYC).", "search for low forms with the learned potential PET-MAD and D3(BJ), 3 runs (69 to 72 atoms): 386 to 751 s each on 16 vCPUs (AMD EPYC, Intel Xeon).", "search for low forms with the learned potential PET-MAD and D3(BJ), 3 runs (69 to 72 atoms): 618 to 865 s each on 32 vCPUs (AMD EPYC, Intel Xeon).", "rev-vdW-DF2 single point in our DFT code, with a search for lower electronic states, 4 runs (69 to 72 atoms): 80 to 119 s each on 16 vCPUs (AMD EPYC).", "RPBE single point in our DFT code, with a search for lower electronic states, 4 runs (69 to 72 atoms): 42 to 64 s each on 16 vCPUs (AMD EPYC).", "HSE06-D3(BJ) single point in our DFT code, with a search for lower electronic states, 4 runs (69 to 72 atoms): 21 to 25 s each on one H200.", "ωB97M-V single point in our DFT code, with a search for lower electronic states, 4 runs (69 to 72 atoms): 47 to 63 s each on one H200.", "anneals by molecular dynamics, and relaxations with a learned potential, and not DFT, 3 runs (69 to 72 atoms): 89 to 121 s each on one shared H100.", "search for a molecule's low forms with the learned potential OrbMol-v2, 4 runs (2 to 3 atoms): 9 to 17 s each on 8 vCPUs (AMD EPYC).", "r²SCAN+rVV10 relaxation of a molecule in our DFT code, with the learned potential OrbMol-v2 choosing the steps, 4 runs (2 to 3 atoms): 12 to 178 s each on 16 vCPUs (AMD EPYC).", "r²SCAN+rVV10 single point of a molecule in our DFT code, with a search for lower electronic states, 4 runs (2 to 3 atoms): 37 to 422 s each on 8 vCPUs (AMD EPYC, AMD EPYC 9755).", "rev-vdW-DF2 single point of a molecule in our DFT code, with a search for lower electronic states, 4 runs (2 to 3 atoms): 21 to 252 s each on 8 vCPUs (AMD EPYC, Intel Xeon).", "RPBE single point of a molecule in our DFT code, with a search for lower electronic states, 4 runs (2 to 3 atoms): 9 to 69 s each on 8 vCPUs (AMD EPYC, AMD EPYC 9755).", "HSE06-D3(BJ) single point of a molecule in our DFT code, with a search for lower electronic states, 2 runs (2 atoms): 17 to 23 s each on 8 vCPUs (AMD EPYC).", "ωB97M-V single point of a molecule in our DFT code, with a search for lower electronic states, 2 runs (2 atoms): 60 to 90 s each on 8 vCPUs (AMD EPYC).", "HSE06-D3(BJ) single point of a molecule in our DFT code, with a search for lower electronic states (3 atoms): 78 s on 16 vCPUs (Intel Xeon).", "ωB97M-V single point of a molecule in our DFT code, with a search for lower electronic states (3 atoms): 512 s on 16 vCPUs (Intel Xeon).", "HSE06-D3(BJ) single point of a molecule in our DFT code, with a search for lower electronic states (3 atoms): 13 s on one H200.", "ωB97M-V single point of a molecule in our DFT code, with a search for lower electronic states (3 atoms): 22 s on one H200.", "r²SCAN+rVV10 single point of the bulk crystal in our DFT code, with a search for lower electronic states (3 atoms): 4 s on 16 vCPUs (AMD EPYC).", "rev-vdW-DF2 single point of the bulk crystal in our DFT code, with a search for lower electronic states (3 atoms): 5 s on 16 vCPUs (AMD EPYC).", "RPBE single point of the bulk crystal in our DFT code, with a search for lower electronic states (3 atoms): 4 s on 16 vCPUs (AMD EPYC).", "HSE06-D3(BJ) single point of the bulk crystal in our DFT code, with a search for lower electronic states (3 atoms): 46 s on 16 vCPUs (AMD EPYC).", "ωB97M-V single point of the bulk crystal in our DFT code, with a search for lower electronic states (3 atoms): 14 s on one H200."]}